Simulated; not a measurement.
{"formula": "SnWO4", "space_group": "Cmmm", "property": "orbital make-up of the electronic states", "method": {"name": "r²SCAN, with Löwdin's projections of the states", "program": "our DFT code", "known_error": "In our tests on 61 crystals, our DFT code and VASP agreed within 0.05 eV on a centre and 1 point on a share nine times in ten, but another choice of orbitals often changes a share by 10 to 60% of itself, and typically moves a centre by 0.1 eV, or by 0.3 for an early metal's d and 0.7 for a metal's p."}, "notes": ["Our DFT code projects the states on free atoms' orbitals, made orthogonal by Löwdin's method, and our own script averages over energy, so counts and shares are approximate.", "A shell's centre is the mean energy of the middle 80% of its filled states, over all its element's atoms, and its marks are the means around their 10% and 90% points. Its count includes its share of the bonds, so a formally empty shell has one too.", "What a shell has below the lowest energy that is counted, as in the 2s bands of N, O and F, is left out, so its count can be short.", "Energies are from the valence-band top, and states are counted down to −12 eV, or −17 for Sn 5s. A shell may have gaps between its marks, so its centre is a mean and needn't be a level. Weight in a distant band can pull a mark far out, and the centre too.", "The shares of the highest filled and the lowest empty state are means over any states that are degenerate with them. Those within 0.3 eV can differ, since a flatter band nearby can outweigh that state.", "The rest of the states lies in shells that aren't named, such as most elements' outer s, or in no orbital, as between the atoms. Most metals' empty p shells aren't projected on, so their neighbours' counts and shares take in part of that weight.", "These states are calculated without spin–orbit coupling, which would split Sn 5p and W 5d, and could mix or swap the make-up of the band edges.", "The remaining notes are on the crystal's structure and ground state.", "The ground state's two gaps alone don't show whether spin–orbit coupling has inverted the bands.", "r²SCAN can choose the wrong magnetic order, or give one to a crystal that really has none."], "caution": "The crystal's structure or ground state is in some doubt; see the notes after the results.", "values": {"filled_shells": {"Sn 5s": {"electrons_per_atom": 0.6, "centre_eV": -9.75, "lower_mark_eV": -10.9, "upper_mark_eV": -3.3}, "Sn 5p": {"electrons_per_atom": 0.8, "centre_eV": -7.74, "lower_mark_eV": -9.4, "upper_mark_eV": -4.8}, "W 5d": {"electrons_per_atom": 3.7, "centre_eV": -4.87, "lower_mark_eV": -8.9, "upper_mark_eV": -0.6}, "O 2p": {"electrons_per_atom": 5.0, "centre_eV": -6.15, "lower_mark_eV": -9.2, "upper_mark_eV": -4.0}}, "shares_within_0.3_eV_of_the_valence_band_top_percent": {"W 5d": 63, "O 2p": 32, "Sn 5p": 2, "Sn 5s": 1, "the rest": 2}, "shares_within_0.3_eV_of_the_conduction_band_bottom_percent": {"W 5d": 79, "O 2p": 18, "the rest": 2}, "shares_of_the_highest_filled_state_percent": {"W 5d": 60, "O 2p": 35, "Sn 5p": 3, "the rest": 2}, "shares_of_the_lowest_empty_state_percent": {"W 5d": 83, "O 2p": 16, "the rest": 1}}, "structure": {"cell": {"a": 7.02, "b": 6.753, "c": 5.949}, "sites": [["Sn", "2a", 0, 0, 0], ["Sn", "2d", 0, 0, 0.5], ["W", "4l", 0, 0.5, 0.2796], ["O", "4g", 0.3085, 0, 0], ["O", "4h", 0.2834, 0, 0.5], ["O", "8n", 0, 0.2068, 0.253]], "relaxed_in": "r²SCAN", "starting_structure": "a calculated one from the Alexandria database"}, "ground_state": {"method": "r²SCAN", "program": "our DFT code", "energy_above_hull_meV_per_atom": 181, "magnetic_order": "antiferromagnetic"}, "notes_on_the_results": {"notes": ["The remaining notes are on the crystal's structure and ground state.", "The crystal's relaxation began in space group Cmmm with 6 atoms in the primitive cell, and didn't keep that symmetry.", "Another structure of this formula, a measured one (COD 9007595) in space group Pnna, lies 179 meV per atom below the crystal.", "Against the structure on which the magnetic orders were first compared, the lowest one's relaxation strains the crystal by up to 3.0% and shifts atoms by up to 0.18 Å.", "In r²SCAN, a gap as narrow as this crystal's is often half the real one, or less."]}, "run_times": {"this_property": ["Our DFT code, r²SCAN single point with density of states (24 atoms, 6×6×6 k-mesh, 10×10×10 k-mesh for the density of states, spin-polarised): 72 s on 16 vCPUs (AMD EPYC)."]}}